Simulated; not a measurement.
{"formula": "KYZnCl6", "space_group": "P-31c", "property": "electric field gradients and quadrupole couplings", "method": {"name": "r²SCAN+rVV10", "program": "dft", "known_error": "In our tests on 74 crystals, 83 quadrupole couplings of various elements lay typically 10% from the measured ones, and within 25% four times in five, though small ones can be far off."}, "notes": ["The gradients are for atoms at rest. Vzz is the tensor's principal value of largest size. A coupling is the size of eQVzz/h, for the isotope's tabulated quadrupole moment Q (Stone, IAEA, INDC(NDS)-0833, 2021).", "The remaining notes are on the crystal's structure and ground state.", "The gap of a halide in r²SCAN+rVV10 is typically 25 to 35% too narrow, by our tests."], "caution": "Some of these results are doubtful; see the notes after them.", "values": {"sites": {"K": {"Vzz_1e21_V_per_m2": -0.5, "asymmetry": 0.0, "isotope": "39K", "quadrupole_coupling_size_MHz": 0.733, "highest_NQR_line_MHz": 0.366}, "Y": {"Vzz_1e21_V_per_m2": 1.73, "asymmetry": 0.0}, "Zn": {"Vzz_1e21_V_per_m2": -0.39, "asymmetry": 0.0, "isotope": "67Zn", "quadrupole_coupling_size_MHz": 1.14, "highest_NQR_line_MHz": 0.342}, "Cl": {"Vzz_1e21_V_per_m2": -5.72, "asymmetry": 0.92, "Vzz_axis": "at 90° to its shortest bond (to Zn)", "isotope": "35Cl", "quadrupole_coupling_size_MHz": 11.3, "highest_NQR_line_MHz": 6.39}}}, "structure": {"cell": {"a": 6.63, "c": 13.246}, "sites": [["K", "2b", 0, 0, 0], ["Y", "2c", "1/3", "2/3", 0.25], ["Zn", "2d", "2/3", "1/3", 0.25], ["Cl", "12i", 0.0195, 0.3793, 0.6405]], "relaxed_in": "r²SCAN+rVV10", "starting_structure": "a calculated one from the Alexandria database"}, "ground_state": {"method": "r²SCAN+rVV10", "program": "dft", "energy_above_hull_meV_per_atom": 38, "magnetic_order": "none"}, "notes_on_the_results": {"notes": ["By Löwdin's projections, Cl's p orbital along the axis of Vzz holds 1.92 electrons, and the two across it 1.84 each on average. These counts move charge from anions to cations, so they compare only between sites with like neighbours, and to about 0.03 electron. In our tests an imbalance of under 0.2 electron followed the gradient poorly.", "Where the asymmetry is near 1, Vzz's sign and axis say little."]}, "run_times": {"this_property": ["r²SCAN+rVV10 single point with electric field gradients (18 atoms, 108 k-points): 10 s on 16 vCPUs (Intel Xeon).", "r²SCAN+rVV10 single point (18 atoms, 108 k-points): 14 s on 16 vCPUs (Intel Xeon).", "Together these used 6.4 vCPU-minutes."]}}